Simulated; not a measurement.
{"capacitor": "A film of polar (Pca2₁) Hf₀.₅Zr₀.₅O₂ (001), 8 cation planes thick, at the polar bulk's lattice, between Ta-ended TaN(111) electrodes, with 1 O removed for each outermost cation at the top face", "model": "It's a periodic stack at 0 K, which starts as one domain with abrupt, coherent interfaces, though the search may move their outermost anions. One slab of the electrode joins the film's top to the next image's bottom, which shorts the capacitor. The cell's area is 79.2 Å², each plane has 6 of the film's cations, and the electrodes are strained onto it. The alloy is one ordered arrangement, with the same composition in every layer, so its gap can differ from a random alloy's. Unless a change is named, the film starts stoichiometric, with each face ending in half of a plane of O, one for each outermost cation. Polarisation is counted from the cubic fluorite's, with every O kept between its two planes of cations.", "method": "Plane-wave PAW DFT in VASP 6.6.1 at 520 eV, with 2 irreducible k-points, Gaussian smearing of 0.15 eV and no spin. For each face the learned potential PET-MAD proposed structures, from a basin-hopping search of the registry and the outermost atoms' places, at one orientation of the electrode. Where it found several low ones, they were ranked by three DFT steps each, in a film of 6 cation planes whose middle was held as in the bulk. The whole stack's atoms and its third cell vector were then relaxed in r²SCAN+rVV10, with PET-MAD proposing the steps. Every other method is a single point on that structure. A barrier is the distance from the Fermi level to the film's band edge, extrapolated to its outermost cations along the straight line of the electrostatic potential at its middle's atoms, whose slope is the field. In a polar (001) fluorite that line is fitted with a tail from each face, which falls to 31% a plane, so its field is the one that the middle would have without the faces' distortions. r²SCAN+rVV10's edges are those of a crystal that repeats the film's middle, on a Γ-centred mesh and without spin–orbit coupling. Each other method's edges are those, moved by its difference from r²SCAN+rVV10 in the bulk. r²SCAN+rVV10, PBEsol, LDA and RPBE, whose gaps are too small, are each self-consistent in the whole stack, as is TASK, whose gap is wider. The values with HSE06's edges keep r²SCAN+rVV10's potential and Fermi level in the stack. The polarisation is the Berry phase of the crystal that repeats the middle, and the displacement field adds the electrons' response to the film's field, by PBEsol's optical permittivity. A layer's offset is null where it lacks a fifth or more of the bulk's anions. A contact is a pair within 1.2 times the sum of its covalent radii, and isn't a bond where anions lie between two metals.", "known_errors": "These ideal interfaces miss our marks against measured ones, which are rough, oxidised and full of defects. Our 52 barriers with HSE06's edges are a mean of 0.6 eV (28%) off, counting three that we couldn't calculate as wholly wrong, and their changes between electrodes 0.47 eV (94%), with 71% of signs right. In GaN the Fermi level always came out too near the valence band, by up to 1.2 eV. In our own tests, HSE06 in the whole stack differed from its edges alone by a mean of 0.15 eV, and by up to 0.7 (25%). An electrode twice as thick moved two stacks' barriers by up to 0.07 eV (3%), and Quantum ESPRESSO matched VASP's PBEsol barriers to a mean of 0.01 eV (under 1%). The barriers' changes on switching also miss our mark. Eight are a mean of 0.7 eV (130%) from measured ones, which is worse than guessing no change. SrRuO₃'s screening length on BaTiO₃ is 2.1 and 3.4 times two measured ones. An electrode twice as thick moved two stacks' changes by 0.05 eV (14 and 10%). The four built-in voltages that we checked against measurements were a mean of 1.3 V (about 190%) off, and two had the wrong sign. These energies have no measured values to be checked against. Faces of nearly the same energy can have very different barriers, and the search can miss a lower one. Between HfO₂, Hf₀.₅Zr₀.₅O₂ and ZrO₂ on one electrode, beyond the usual shift between those films, 30% of the barriers differed by over 0.25 eV (14% of their mean), and the worst by 2.5 eV, which can reverse the change on switching. So such a difference may come from the face that was found, and not from the film or electrode.", "doubts": ["Some of these results are doubtful; see the notes after them."], "the_film's_bulk": {"lattice": "stress-free", "atoms_in_its_cell": 12, "that_cell's_r²SCAN+rVV10_edges_A": [5.245, 5.035, 5.057], "angles_deg": [90.0, 90.0, 90.0], "gaps_eV": {"r²SCAN+rVV10": 4.59, "PBEsol": 4.03, "LDA": 3.97, "RPBE": 4.14, "TASK": 5.33, "HSE06": 5.75}, "the_polar_phase's_r²SCAN+rVV10_polarisation_across_the_film_uC_per_cm2": 54.7, "its_PBEsol_optical_permittivity": 5.22}, "the_electrodes": {"crystal": "rock-salt TaN", "face": "Ta-ended TaN(111)", "r²SCAN+rVV10_bulk_a_b_c_A": [4.387, 4.387, 4.387], "principal_strains_to_fit_the_film_percent": [-2.4, -2.6], "atomic_planes": 7, "atoms_in_its_first_plane": {"Ta": 10}}, "on_switching": {"about": "Each polarity has its own lowest interfaces, so these include any change in their bonding or registry, which a real electrode may not follow. The effective screening length is ε₀ times the barrier's change over the displacement field's, and is negative where that bonding outweighs the imperfect screening.", "the_top_electrode": {"electron_barrier_with_the_polarisation_pointing_away_less_towards_it_eV": {"r²SCAN+rVV10": 1.03, "PBEsol": 0.84, "LDA": 0.81, "RPBE": 0.9, "TASK": 1.26, "the_methods_agree_in_sign": "yes", "PBEsol_on_a_finer_k-mesh": 0.84}, "r²SCAN+rVV10_effective_screening_length_A": 0.086}, "mean_of_the_two_electron_barriers_upwards_less_downwards_eV": {"r²SCAN+rVV10": -0.97, "PBEsol": -0.83, "LDA": -0.82, "RPBE": -0.88, "TASK": -1.12, "the_methods_agree_in_sign": "yes"}, "energy_polarised_upwards_less_downwards_J_per_m2": {"r²SCAN+rVV10": 0.1, "PBEsol": 0.14, "LDA": 0.13, "RPBE": 0.11, "the_methods_agree_in_sign": "yes", "PBEsol_on_a_finer_k-mesh": 0.13}, "r²SCAN+rVV10_voltage_on_the_top_electrode_that_would_make_both_equally_stable_to_first_order_V": -0.09}, "what_the_change_does": {"about": "These are against the same capacitor with no change. The changed face was searched afresh, so they include any change in its reconstruction or registry, which can outweigh a small change's own effect. The O goes to O₂ at 0 K, with no zero-point energy or correction of the molecule's binding.", "without_the_change": "It stays polar, with 112% of the bulk's polarisation across its middle.", "polarised_upwards": {"outcome": "It stays polar, with 89% of the bulk's polarisation across its middle.", "shift_of_the_top's_electron_barrier_eV": {"r²SCAN+rVV10": -1.35, "PBEsol": -1.16, "LDA": -1.15, "RPBE": -1.23, "TASK": -1.6, "the_methods_agree_in_sign": "yes"}, "energy_of_the_change_eV_for_each_atom_removed": {"r²SCAN+rVV10": 5.24, "PBEsol": 4.85, "LDA": 5.3, "RPBE": 4.38, "the_methods_agree_in_sign": "yes", "PBEsol_on_a_finer_k-mesh": 4.86, "r²SCAN+rVV10_with_spin": 5.24}}, "polarised_downwards": {"outcome": "It stays polar, with 105% of the bulk's polarisation across its middle.", "shift_of_the_top's_electron_barrier_eV": {"r²SCAN+rVV10": 0.51, "PBEsol": 0.44, "LDA": 0.42, "RPBE": 0.46, "TASK": 0.59, "the_methods_agree_in_sign": "yes"}, "energy_of_the_change_eV_for_each_atom_removed": {"r²SCAN+rVV10": 5.16, "PBEsol": 4.74, "LDA": 5.2, "RPBE": 4.29, "the_methods_agree_in_sign": "yes", "PBEsol_on_a_finer_k-mesh": 4.75}}}, "polarised_upwards": {"outcome": "It stays polar, with 89% of the bulk's polarisation across its middle.", "between_the_outermost_cation_planes_A": 17.48, "barriers_at_the_bottom_and_top_eV": {"HSE06's edges on r²SCAN+rVV10's line-up": {"for_electrons": [1.36, 0.92], "for_holes": [4.38, 4.83]}, "r²SCAN+rVV10": {"for_electrons": [0.94, 0.5], "for_holes": [3.65, 4.09]}, "PBEsol": {"for_electrons": [0.76, 0.43], "for_holes": [3.26, 3.59]}, "LDA": {"for_electrons": [0.72, 0.4], "for_holes": [3.25, 3.57]}, "RPBE": {"for_electrons": [0.81, 0.44], "for_holes": [3.33, 3.69]}, "TASK": {"for_electrons": [1.21, 0.6], "for_holes": [4.11, 4.72]}, "PBEsol_on_a_finer_k-mesh": {"for_electrons": [0.75, 0.42], "for_holes": [3.27, 3.6]}, "r²SCAN+rVV10_with_spin": {"for_electrons": [0.91, 0.48], "for_holes": [3.68, 4.11]}}, "r²SCAN+rVV10_in_the_middle": {"upward_polarisation_of_its_structure_at_no_field_uC_per_cm2": 48.7, "upward_displacement_field_uC_per_cm2": 47.5, "strain_across_the_film_percent": 0.2}, "r²SCAN+rVV10_cation_planes_from_the_bottom": {"height_A": [0.0, 2.49, 5.02, 7.56, 10.09, 12.62, 15.19, 17.48], "cations'_offset_above_their_layer's_anions_A": [null, 0.25, 0.26, 0.26, 0.26, 0.25, 0.24, null], "that_offset_in_the_bulk_A": [0.29, 0.29, 0.29, 0.29, 0.29, 0.29, 0.29, 0.29], "states_at_the_Fermi_level_per_eV_and_cation": [0.31, 0.016, 0.0018, 0.00026, 0.00054, 0.0066, 0.044, 0.25], "nearest_phase_of_each_pair_of_neighbouring_layers": ["polar upwards", "polar upwards", "polar upwards", "polar upwards", "polar upwards", "polar upwards", "polar upwards, but distorted"], "cations'_mean_Bader_charge_e": [2.26, 2.66, 2.67, 2.67, 2.67, 2.66, 2.63, 1.76]}, "r²SCAN+rVV10_interfaces": {"bottom": {"outermost_cations_to_the_electrode's_first_plane_A": 2.79, "that_plane's_buckling_A": 0.12, "outermost_non-metals'_heights_beyond_those_cations_A": {"O": [1.45, 1.48, 1.48, 1.49, 1.5, 1.58]}, "contacts_from_the_film_to_the_electrode": [{"pair": "O–Ta", "per_nm2": 22.7, "shortest_and_mean_A": [2.12, 2.18]}, {"pair": "Zr–Ta", "per_nm2": 13.9, "shortest_and_mean_A": [2.9, 3.44]}, {"pair": "Hf–Ta", "per_nm2": 13.9, "shortest_and_mean_A": [2.94, 3.52]}], "Bader_charge_of_the_electrode's_nearer_half_e_per_nm2": 4.93, "outermost_non-metals'_mean_Bader_charges_e": {"O": -1.35}, "search": "PET-MAD relaxed 192 structures, and DFT tried 3. In J/m² over the chosen one they had 0.03, 0.00, 0.03 in r²SCAN+rVV10, roughly, and -0.04, 0.00, 0.06 on PET-MAD."}, "top": {"outermost_cations_to_the_electrode's_first_plane_A": 2.51, "that_plane's_buckling_A": 0.46, "contacts_from_the_film_to_the_electrode": [{"pair": "Zr–Ta", "per_nm2": 17.7, "shortest_and_mean_A": [2.79, 3.42]}, {"pair": "Hf–Ta", "per_nm2": 15.1, "shortest_and_mean_A": [2.88, 3.3]}], "the_film_is_reconstructed_here": "Its atoms under the outermost cations lie up to 0.7 Å from the bulk's sites.", "Bader_charge_of_the_electrode's_nearer_half_e_per_nm2": -4.13, "search": "PET-MAD relaxed 192 structures, and DFT tried 2. In J/m² over the chosen one they had 0.00, 0.28 in r²SCAN+rVV10, roughly, and 0.00, 0.14 on PET-MAD."}}, "r²SCAN+rVV10_structure": {"formula": "O90Hf24Zr24Ta40N30", "cell_A": [[5.245, 0.0, 0.0], [0.005, 15.105, 0.0], [-2.068, 1.296, 30.802]], "only_these_atoms_are_printed": "those from 0.7 Å inside the outermost cations' planes to 3.7 Å outside", "atoms_x_y_z_A": "Ta 3.38 7.84 -2.84; Ta 3.28 10.86 -2.83; Ta 0.71 9.35 -2.83; Ta 0.75 6.39 -2.82; Ta 3.31 4.88 -2.81; Ta 0.75 3.33 -2.79; Ta 0.77 0.33 -2.78; Ta 3.39 1.87 -2.77; Ta 0.69 12.40 -2.75; Ta 3.37 13.89 -2.72; O 4.17 9.39 -1.58; O 4.29 6.31 -1.50; O 1.52 10.85 -1.49; O 4.16 12.25 -1.48; O 1.49 4.88 -1.48; O 4.20 3.51 -1.45; Zr 2.53 12.45 -0.05; Zr 2.50 2.27 -0.04; Zr 2.58 7.38 -0.03; Hf 5.14 14.92 -0.01; Hf 5.12 4.82 0.02; Hf 0.03 9.86 0.11; Zr 2.51 4.81 17.44; Hf 5.04 2.48 17.47; Hf 4.97 7.12 17.47; Hf 5.03 12.29 17.47; Zr 2.40 15.02 17.50; Zr 2.41 10.08 17.54; Ta 0.50 4.65 19.71; Ta 3.16 12.17 19.82; Ta 3.18 3.08 19.83; Ta 0.49 10.65 19.90; Ta 3.20 6.19 19.90; Ta 0.51 13.73 20.12; Ta 0.53 1.57 20.14; Ta 3.21 9.14 20.14; Ta 3.24 0.10 20.15; Ta 0.57 7.67 20.17; N 1.41 3.21 21.07; N 1.43 5.99 21.09; N 1.44 12.13 21.12"}}, "polarised_downwards": {"outcome": "It stays polar, with 105% of the bulk's polarisation across its middle.", "between_the_outermost_cation_planes_A": 17.59, "barriers_at_the_bottom_and_top_eV": {"HSE06's edges on r²SCAN+rVV10's line-up": {"for_electrons": [2.27, 1.95], "for_holes": [3.5, 3.83]}, "r²SCAN+rVV10": {"for_electrons": [1.85, 1.53], "for_holes": [2.77, 3.09]}, "PBEsol": {"for_electrons": [1.59, 1.27], "for_holes": [2.46, 2.78]}, "LDA": {"for_electrons": [1.55, 1.21], "for_holes": [2.45, 2.79]}, "RPBE": {"for_electrons": [1.67, 1.34], "for_holes": [2.5, 2.82]}, "TASK": {"for_electrons": [2.19, 1.86], "for_holes": [3.16, 3.49]}, "PBEsol_on_a_finer_k-mesh": {"for_electrons": [1.59, 1.26], "for_holes": [2.47, 2.79]}}, "upward_field_in_the_film_MV_per_cm": {"r²SCAN+rVV10": -1.8, "PBEsol": -1.8, "LDA": -1.9, "RPBE": -1.9, "TASK": -1.9}, "r²SCAN+rVV10_in_the_middle": {"upward_polarisation_of_its_structure_at_no_field_uC_per_cm2": -57.2, "upward_displacement_field_uC_per_cm2": -58.1, "strain_across_the_film_percent": -0.2}, "r²SCAN+rVV10_cation_planes_from_the_bottom": {"height_A": [0.0, 2.51, 5.02, 7.54, 10.07, 12.59, 15.13, 17.59], "cations'_offset_above_their_layer's_anions_A": [null, -0.3, -0.31, -0.3, -0.3, -0.3, -0.28, null], "that_offset_in_the_bulk_A": [-0.29, -0.29, -0.29, -0.29, -0.29, -0.29, -0.29, -0.29], "states_at_the_Fermi_level_per_eV_and_cation": [0.18, 0.0078, 0.00069, 5.1e-05, 6.2e-05, 0.00083, 0.011, 0.25], "cations'_mean_Bader_charge_e": [2.17, 2.66, 2.67, 2.67, 2.67, 2.67, 2.67, 2.06]}, "r²SCAN+rVV10_interfaces": {"bottom": {"outermost_cations_to_the_electrode's_first_plane_A": 2.56, "that_plane's_buckling_A": 0.35, "outermost_non-metals'_heights_beyond_those_cations_A": {"O": [0.32, 0.33, 0.54, 0.56, 0.94, 1.02]}, "contacts_from_the_film_to_the_electrode": [{"pair": "O–Ta", "per_nm2": 10.1, "shortest_and_mean_A": [1.99, 2.12]}, {"pair": "Zr–Ta", "per_nm2": 15.1, "shortest_and_mean_A": [2.9, 3.32]}, {"pair": "Hf–Ta", "per_nm2": 15.1, "shortest_and_mean_A": [2.93, 3.37]}], "Bader_charge_of_the_electrode's_nearer_half_e_per_nm2": 1.31, "outermost_non-metals'_mean_Bader_charges_e": {"O": -1.32}, "search": "PET-MAD relaxed 192 structures, and DFT tried 4. In J/m² over the chosen one they had 0.05, 0.47, 0.44, 0.00 in r²SCAN+rVV10, roughly, and -0.09, -0.09, -0.05, 0.00 on PET-MAD."}, "top": {"outermost_cations_to_the_electrode's_first_plane_A": 2.68, "that_plane's_buckling_A": 0.14, "contacts_from_the_film_to_the_electrode": [{"pair": "Zr–Ta", "per_nm2": 13.9, "shortest_and_mean_A": [2.96, 3.35]}, {"pair": "Hf–Ta", "per_nm2": 13.9, "shortest_and_mean_A": [2.98, 3.38]}], "Bader_charge_of_the_electrode's_nearer_half_e_per_nm2": -3.11, "search": "PET-MAD relaxed 192 structures, and DFT tried 2. In J/m² over the chosen one they had 0.02, 0.00 in r²SCAN+rVV10, roughly, and -0.04, 0.00 on PET-MAD."}}, "r²SCAN+rVV10_structure": {"formula": "Hf24Zr24O90Ta40N30", "cell_A": [[5.245, 0.0, 0.0], [0.005, 15.105, 0.0], [0.347, -1.275, 30.699]], "only_these_atoms_are_printed": "those from 0.7 Å inside the outermost cations' planes to 3.7 Å outside", "atoms_x_y_z_A": "Ta 3.48 6.13 -2.70; Ta 0.99 7.68 -2.70; Ta 3.60 0.06 -2.68; Ta 0.94 1.65 -2.67; Ta 0.98 10.64 -2.56; Ta 3.47 9.14 -2.55; Ta 0.98 13.66 -2.51; Ta 3.57 12.20 -2.50; Ta 3.38 3.15 -2.38; Ta 0.75 4.59 -2.35; O 0.81 9.11 -1.02; O 3.53 13.93 -0.94; O 0.96 14.04 -0.56; O 3.49 8.85 -0.54; O 3.24 3.27 -0.33; O 0.66 4.50 -0.32; Zr 2.35 0.40 -0.08; Hf 5.02 7.57 -0.04; Zr 2.57 5.21 0.00; Zr 2.38 10.42 0.02; Hf 5.15 2.62 0.02; Hf 4.92 12.64 0.07; O 1.78 14.39 16.89; O 1.79 9.33 16.95; Zr 2.72 7.65 17.58; Zr 2.79 2.71 17.58; Hf 0.09 0.27 17.59; Hf 0.07 10.30 17.59; Hf 0.18 5.25 17.59; Zr 2.73 12.77 17.61; Ta 1.56 6.40 20.22; Ta 1.61 0.27 20.23; Ta 4.11 1.76 20.24; Ta 1.61 9.38 20.24; Ta 1.53 3.29 20.27; Ta 4.12 10.85 20.27; Ta 4.17 7.90 20.28; Ta 1.54 12.37 20.29; Ta 4.06 4.86 20.31; Ta 4.13 13.89 20.36"}}, "notes_on_the_results": {"doubts": ["With the film polarised upwards, the bottom electrode's plane 1, counted from the film, slid over the next by 1.7 Å, out of its crystal's stacking.", "In the capacitor that it's compared with, the bottom electrode's plane 1, counted from the film, slid over the next by 1.7 Å, out of its crystal's stacking."]}, "run_times": ["r²SCAN+rVV10 relaxation of the film's bulk crystal in VASP (12 atoms): 974 s on 32 vCPUs (AMD EPYC).", "r²SCAN+rVV10, PBEsol, LDA, RPBE, TASK band edges of the film's bulk crystal in VASP (12 atoms): 110 s on 32 vCPUs (AMD EPYC).", "HSE06 band edges of the film's bulk crystal in VASP (12 atoms): 2,856 s on 32 vCPUs (AMD EPYC).", "r²SCAN+rVV10 Berry phases and PBEsol optical permittivity of the film's bulk crystal in VASP (12 atoms): 1,084 s on 32 vCPUs (AMD EPYC).", "r²SCAN+rVV10 relaxation of an electrode's bulk crystal in VASP (8 atoms): 528 s on 16 vCPUs (AMD EPYC).", "r²SCAN+rVV10 relaxation and single points of a molecule in VASP (2 atoms): 313 s on 16 vCPUs (AMD EPYC).", "search for an interface's structure with the learned potential PET-MAD, 4 runs (136 to 142 atoms): 508 to 644 s each on 32 vCPUs (AMD EPYC, Intel Xeon).", "first relaxation of a capacitor with the learned potential PET-MAD, 13 runs (172 to 214 atoms): 16 to 48 s each on 8 vCPUs (AMD EPYC, Intel Xeon).", "r²SCAN+rVV10 relaxation of a capacitor in VASP, with steps from PET-MAD, 16 runs (172 to 214 atoms): 1,984 to 7,708 s each on 32 vCPUs (AMD EPYC, Intel Xeon).", "r²SCAN+rVV10 single point of a capacitor in VASP, with Bader charges by critic2, 3 runs (208 to 214 atoms): 1,119 to 2,307 s each on 32 vCPUs (AMD EPYC, Intel Xeon).", "PBEsol, LDA, RPBE single points of a capacitor in VASP, 3 runs (208 to 214 atoms): 1,859 to 2,120 s each on 32 vCPUs (AMD EPYC).", "PBEsol single point of a capacitor in VASP, 3 runs (208 to 214 atoms): 1,495 to 2,198 s each on 32 vCPUs (AMD EPYC, Intel Xeon).", "r²SCAN+rVV10 single point of a capacitor with spin in VASP, 3 runs (208 to 214 atoms): 3,299 to 3,776 s each on 32 vCPUs (AMD EPYC, Intel Xeon).", "TASK single point of a capacitor in VASP, 3 runs (208 to 214 atoms): 1,530 to 1,740 s each on 32 vCPUs (AMD EPYC, Intel Xeon).", "r²SCAN+rVV10 band edges and Berry phase of a crystal that repeats the film's middle in VASP, 3 runs (12 atoms): 98 to 333 s each on 32 vCPUs (AMD EPYC, Intel Xeon).", "r²SCAN+rVV10 single point of a capacitor with spin in VASP, with no result: 24,481 s on 32 vCPUs (Intel Xeon)."]}